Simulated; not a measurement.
{"formula": "K3LaPu2Se6", "space_group": "C2/m", "property": "magnetic ground state among collinear orders", "method": {"name": "r²SCAN+rVV10", "program": "dft", "known_error": "On compounds of Ce, Yb and the actinides in our tests, it told rightly whether a magnet has a net moment or is an antiferromagnet in 29 of 41, and gave moments to 30 of 43 that have no magnetic order. Its competing phases and elements may have used any of our builds. Put on one zero, their energies agreed within 0.13 meV per atom in nine of ten, but about one magnetic run in fifty ended in another state."}, "notes": ["The moments are spins alone, and a site's is that within a sphere whose radius is about 0.4 of its atom's shortest bond.", "A label such as Se1 counts that element's sites, in the structure's order.", "A partly filled 5f shell has several states in r²SCAN, and a calculation can end in one that is up to 0.1 eV per atom above the lowest, with another gap and another ranking of the magnetic orders.", "The moments on plutonium are the spins alone, without the orbital moment, which opposes the spin and is usually as large or larger. The real moments on plutonium, and their order, may be quite different, or they may vanish. With five 5f electrons plutonium's real moment is about 1 μB at most, and with six it is zero, so a larger spin here doesn't mean a larger real moment.", "r²SCAN puts the filled 5f levels of plutonium too high and the empty ones too low, so the real gap may be much wider than r²SCAN's."], "caution": "Some of these results are doubtful; see the notes after them.", "structure": {"cell": {"a": 7.515, "b": 13.013, "c": 7.924, "beta": 108.47}, "sites": [["K", "2a", 0, 0, 0], ["K", "4g", 0, 0.3345, 0], ["La", "2d", 0, 0.5, 0.5], ["Pu", "4h", 0, 0.1668, 0.5], ["Se", "4i", 0.2309, 0, 0.7121], ["Se", "8j", 0.2408, 0.33, 0.712]], "relaxed_in": "r²SCAN+rVV10", "starting_structure": "a calculated one from the Alexandria database"}, "values": {"magnetic_order": "antiferromagnetic", "kind_of_order_is_decided_in_this_method": true, "net_moment_μB_per_formula_unit": 0.0, "site_moments_μB": {"Pu": [4.83, -4.83], "Se1": [0.04, -0.04, 0.0], "Se2": [0.05, -0.05, 0.0]}}, "ground_state": {"method": "r²SCAN+rVV10", "program": "dft", "energy_above_hull_meV_per_atom": 2}, "notes_on_the_results": {"notes": ["By their coarse meshes of k-points, the list's energies can be several meV off.", "Spins are opposed in 1/3 of the Pu–Pu pairs at 4.34 Å.", "This is the lowest state found from 11 collinear starts. The list's distances and energies, per Pu, are from rougher runs with fewer k-points, on the structure relaxed from parallel spins. With the two compared states relaxed and with the full k-points, this state lies 1.6 meV per Pu below parallel spins. The list leaves out further states, from +4.5 up.", "In its magnetic order, a distortion shifts atoms by up to 0.01 Å, which is averaged out in the structure that is given.", "A further run with spin–orbit coupling didn't finish."]}}